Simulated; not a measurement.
{"formula": "PdAgAu14", "space_group": "Amm2", "property": "Mössbauer parameters", "of": {"nucleus": "197Au"}, "method": {"name": "r²SCAN", "program": "dft", "known_error": "Those of linear gold(I) were 11 to 38% too small, and those of square-planar gold(III) up to 1.9 mm/s off, most of all where the measured one is near zero."}, "notes": ["Spin–orbit coupling is left out, which can move the gradients at and beside Au. In our tests it moved some heavy elements' by next to nothing, and Bi's in Bi₂Se₃ by over half."], "caution": "Some of these results are doubtful; see the notes after them.", "values": {"sites": {"Au1": {"isomer_shift_mm_per_s": null, "quadrupole_splitting_mm_per_s": 0.17, "Vzz_1e21_V_per_m2": 1.54, "asymmetry": 0.39, "Vzz_axis": "along a"}, "Au2": {"isomer_shift_mm_per_s": null, "quadrupole_splitting_mm_per_s": 0.28, "Vzz_1e21_V_per_m2": 2.64, "asymmetry": 0.08, "Vzz_axis": "along a"}, "Au3": {"isomer_shift_mm_per_s": null, "quadrupole_splitting_mm_per_s": 0.11}, "Au4": {"isomer_shift_mm_per_s": null, "quadrupole_splitting_mm_per_s": 0.29, "Vzz_1e21_V_per_m2": 2.75, "asymmetry": 0.07, "Vzz_axis": "along its bonds to Ag and Au"}, "Au5": {"isomer_shift_mm_per_s": null, "quadrupole_splitting_mm_per_s": 0.6, "Vzz_1e21_V_per_m2": 5.3, "asymmetry": 0.66, "Vzz_axis": "towards a neighbouring Ag"}, "Au6": {"isomer_shift_mm_per_s": null, "quadrupole_splitting_mm_per_s": 0.18}, "Au7": {"isomer_shift_mm_per_s": null, "quadrupole_splitting_mm_per_s": 0.34, "Vzz_1e21_V_per_m2": 3.1, "asymmetry": 0.36, "Vzz_axis": "along its bonds to Ag and Au"}}}, "structure": {"cell": {"a": 9.597, "b": 5.827, "c": 9.933}, "sites": [["Pd", "2a", 0, 0, 0], ["Ag", "2a", 0, 0, 0.5005], ["Au", "2b", 0.5, 0, 0.3418], ["Au", "2b", 0.5, 0, 0.8419], ["Au", "4c", 0.2462, 0, 0.1702], ["Au", "4c", 0.2488, 0, 0.6704], ["Au", "4d", 0, 0.2493, 0.7504], ["Au", "4e", 0.5, 0.2497, 0.0919], ["Au", "8f", 0.2471, 0.2491, 0.9214]], "relaxed_in": "r²SCAN", "starting_structure": "a calculated one from the Alexandria database"}, "ground_state": {"method": "r²SCAN", "program": "dft", "energy_above_hull_meV_per_atom": 11, "magnetic_order": "none"}, "notes_on_the_results": {"notes": ["The parameters are for atoms at rest. Velocities are for the γ ray of 77.3 keV. The splitting has the sign of eQVzz, for the ground level's tabulated quadrupole moment Q of +547 mb (Stone, IAEA, INDC(NDS)-0833, 2021). A site's number counts its element's sites in the structure's order.", "At Au1 the isomer shift comes out as −0.86 mm/s.", "At Au1, a coarser mesh of k-points changes the quadrupole splitting by 0.03 mm/s.", "At Au2 the isomer shift comes out as −0.68 mm/s.", "At Au2, a coarser mesh of k-points changes the quadrupole splitting by 0.04 mm/s.", "At Au3 the isomer shift comes out as −0.75 mm/s.", "At Au3, a coarser mesh of k-points changes the quadrupole splitting by 0.03 mm/s.", "So its gradient, in 10²¹ V/m², isn't given as a value: Vzz = +0.93 at 62° to its shortest bond (to Au) and η = 0.77.", "At Au4 the isomer shift comes out as −0.81 mm/s.", "At Au4, a coarser mesh of k-points changes the quadrupole splitting by 0.04 mm/s.", "At Au5 the isomer shift comes out as −0.29 mm/s.", "At Au5, a coarser mesh of k-points changes the quadrupole splitting by 0.07 mm/s.", "At Au6 the isomer shift comes out as −0.83 mm/s.", "At Au6, a coarser mesh of k-points changes the quadrupole splitting by 0.05 mm/s.", "So its gradient, in 10²¹ V/m², isn't given as a value: Vzz = +1.49 along a and η = 0.93.", "At Au7 the isomer shift comes out as −0.53 mm/s.", "At Au7, a coarser mesh of k-points changes the quadrupole splitting by 0.04 mm/s.", "By Löwdin's projections in the DFT code, Au4's d orbitals hold 9.78 electrons, and dxy + dx²−y² − (dxz + dyz)/2 − dz² is −0.01, with z along the axis of Vzz; Au5's d orbitals hold 9.78 electrons, and dxy + dx²−y² − (dxz + dyz)/2 − dz² is −0.01, with z along the axis of Vzz; Au7's d orbitals hold 9.78 electrons, and dxy + dx²−y² − (dxz + dyz)/2 − dz² is −0.01, with z along the axis of Vzz. These counts move charge from anions to cations, so they compare only between sites with like neighbours, and to about 0.03 electron. A positive imbalance makes Vzz more positive, but uneven p orbitals, which aren't counted, often outweigh it.", "The isomer shift is against a source in Pt, from the density at the nucleus by a straight line that is fitted to the measured shifts of 12 sites. It misses those by nearly a fifth of their range, so the shift isn't given as a value."]}, "run_times": {"this_property": ["r²SCAN single point with electric field gradients (16 atoms, 847 k-points): 59 s on 16 vCPUs (Intel Xeon).", "r²SCAN single point with electric field gradients on a coarser k-mesh as a check (16 atoms, 336 k-points): 2.9 min on 4 vCPUs (Intel Xeon).", "r²SCAN single point (16 atoms, 864 k-points): 2.4 min on 16 vCPUs (Intel Xeon).", "Together these used 66 vCPU-minutes."]}}